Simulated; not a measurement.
{"formula": "BaPu(AsO4)2", "space_group": "C2/m", "property": "refractive index and optical absorption", "method": {"name": "r²SCAN by independent particles, moved to HSE06's gap, without excitons, local fields, phonons or spin–orbit coupling", "program": "dft", "known_error": "We have no test on magnets, and in our tests on 54 other crystals with direct gaps over 1.2 eV, it missed the refractive index measured below the gap by 3% on average."}, "notes": ["Spin–orbit coupling, which is left out, splits a partly filled f shell, and may change the gap and this spectrum markedly.", "The onsets share the error of HSE06's gap. We have no test on such magnets, and in our tests on four magnetic dioxides of actinides HSE06 missed the measured gap by 0.3 eV on average.", "The remaining notes are on the crystal's structure and ground state.", "A partly filled 5f shell has several states in r²SCAN, and a calculation can end in one that is up to 0.1 eV per atom above the lowest, with another gap and another ranking of the magnetic orders.", "r²SCAN puts the filled 5f levels of plutonium too high and the empty ones too low, so the real gap may be much wider than r²SCAN's, as it was by 1.5 to 2 eV in our tests of three dioxides.", "r²SCAN can choose the wrong magnetic order, or give one to a crystal that really has none."], "caution": "Some of these results are doubtful; see the notes after them.", "structure": {"cell": {"a": 8.402, "b": 5.641, "c": 8.375, "beta": 93.27}, "sites": [["Ba", "2a", 0, 0, 0], ["Pu", "2c", 0, 0, 0.5], ["As", "4i", 0.3821, 0, 0.7305], ["O", "4i", 0.2548, 0, 0.5656], ["O", "4i", 0.3086, 0, 0.9098], ["O", "8j", 0.0053, 0.2519, 0.2886]], "relaxed_in": "r²SCAN", "starting_structure": "a calculated one from the Open Quantum Materials Database"}, "values": {"refractive_index_at_long_wavelengths": 1.74, "electronic_permittivity": 3.04, "refractive_index_at_589_nm": 1.77, "refractive_index_at_589_nm_by_polarisation": {"along b": 1.74, "at 20° from a": 1.76, "at 24° from c": 1.81}, "birefringence_at_long_wavelengths": 0.07, "birefringence_at_589_nm": 0.075, "abbe_number": 42, "onset_of_direct_absorption_at_1_per_μm_eV": 3.75, "onset_above_band_gap_eV": 0.49, "onset_of_direct_absorption_at_10_per_μm_eV": 5.48, "direct_absorption_at_589_nm_per_μm": 0, "efficiency_of_an_ideal_solar_cell_0.5_μm_thick_by_direct_absorption_percent": 0.7}, "ground_state": {"method": "r²SCAN", "program": "dft", "energy_above_hull_meV_per_atom": 20, "magnetic_order": "ferromagnetic", "kind_of_order_is_decided_in_this_method": false}, "notes_on_the_results": {"notes": ["Every transition is moved up by 2.09 eV, which makes the least direct gap 3.36 eV, as in HSE06. The band gap in HSE06 is 3.26 eV, and without phonons nothing is absorbed between the two.", "The transition across r²SCAN's least direct gap, at Γ, is forbidden or nearly so: its Kane energy 2|p|²/m is under 0.01 eV. No transition at that point up to 3.0 eV higher has a mean Kane energy of 1 eV.", "Direct absorption that is under 1 per μm, but can still matter in a thick piece, begins at the least direct gap of 3.36 eV.", "Some polarisation reaches 1 per μm at 3.42 eV, but from 3.82 to 4.09 eV none does, and only at 4.56 eV do they all. The first polarisation lies nearly perpendicular to the bc plane and the last along c, 80° apart. In between, the strongest absorption falls back to 0.28 per μm, at 3.84 eV.", "Up to 10 eV, the mean ε₂, smoothed by 0.1 eV, has peaks of 0.68 at 5.5 eV, 1.7 at 7.4 eV and 2.6 at 9.1 eV.", "The shift exceeds the gap that it corrects, so the strength of the absorption near the edge is uncertain. Where that absorption is strong, the index is uncertain too, even at long wavelengths. In a magnet one shift for all transitions is crude, and those within an ion's own shell, which colour many such crystals, are missing. With Pu, spin–orbit coupling could lower the edge by anything from almost nothing to about 1.2 eV, and no value from this spectrum is corrected for that. If p, d or f levels of Pu form a band edge, spin–orbit coupling mixes them, which can brighten a weak or forbidden transition, though not one that parity forbids, and can shrink the spread between polarisations. r²SCAN misplaces the f levels of Pu, so the transitions from or to them are unreliable.", "A weaker band lies below the main absorption, and the onset at 1 per μm may be either's.", "The remaining notes are on the crystal's structure and ground state.", "The ground state's moments on plutonium are the spins alone, without the orbital moments that spin–orbit coupling brings. The real moments on plutonium, and their order, may be quite different, or they may vanish.", "The magnetic order is undecided, since the lowest states are too close to rank with confidence.", "The gap depends on the order: in r²SCAN and on the same k-points, another state, with opposed spins and no net moment, has a gap that is 0.07 eV wider."]}, "run_times": {"this_property": ["HSE06 single point, 2 runs (12 atoms, 32 k-points, spin-polarised): 88 to 89 s each on 16 vCPUs (AMD EPYC).", "PBEsol+U single point, 2 runs (12 atoms, 16 k-points, spin-polarised): 10 to 15 s each on 4 vCPUs (Intel Xeon).", "PBEsol+U search for the lowest filling of the orbitals (12 atoms, 16 k-points, spin-polarised, light settings): 37 s on 4 vCPUs (Intel Xeon).", "r²SCAN single point with independent-particle optics, 2 runs (12 atoms, 240 k-points, spin-polarised): 31 s (1 k-point for the optics, 34 empty bands) and 3.4 min (58 empty bands, k·p interpolation between the k-points) on 16 vCPUs (AMD EPYC).", "Together these used 1.9 vCPU-hours."]}}